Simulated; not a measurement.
{"formula": "MgNi2TeO6", "space_group": "P2_1/c", "property": "lattice thermal conductivity", "of": {"temperature_K": 300}, "method": {"name": "the phonons' Boltzmann equation with three-phonon, four-phonon and isotope scattering but none by spins, and wave-like tunnelling between branches, on forces from r²SCAN+U", "program": "The DFT code, phono3py 4.13 and FourPhonon 1.3, with our own scripts for the force constants", "known_error": "In our test of r²SCAN near 300 K on 7 crystals with such strongly damped phonons, it was typically a factor of 1.4 from the measured value, and mostly too low. None of those was a metal or a magnet, or held hydrogen."}, "notes": ["The crystal is taken as perfectly ordered, and any mixing of its elements on one kind of site, as in a solid solution, would usually lower the conductivity, and greatly if their masses differ widely.", "The conductivity is a mean over directions, for the perfect lattice as it is at 0 K, whether or not that survives to this temperature.", "The force constants were fitted to the forces in 70 randomly displaced supercells, with Born charges found by perturbation theory with PBEsol+U, on the crystal as relaxed in that, with a U of 6.2 eV on Ni.", "The forces are those of the antiferromagnetic state that was calculated, at 0 K. Heat that the spins carry is left out, and so is their scattering of phonons. That scattering would lower the lattice's part, above all where the spins are disordered. In our test at 300 K, MnF₂, MnO and MnTe, and NiO and Fe₂O₃ with a U, came out at 0.7 to 1.4 times their measured conductivities, but Cr₂O₃ at 3.4 times.", "The strongest bonds set the cubic forces' share, which says little of a loosely held atom.", "The carriers' medians are weighted by the heat that each mode carries, and that of the free path needn't be the product of the other two. These medians follow whichever modes still carry the heat, so more scattering can raise them.", "Branches are counted from the lowest at each wavevector.", "The phonons' mesh has 405 wavevectors, and a listed mode's share of the heat is that of all its equivalent wavevectors together. The modes nearest Γ also stand for the longer waves that the mesh misses, so their shares, and those of the lowest frequencies, depend on the mesh.", "Tunnelling between branches is in the conductivity, and is left out of the shares of the heat and of the medians.", "The heat capacity and the diffusivity too are the vibrations' alone.", "Wavevectors q are in the reciprocal axes of the conventional cell.", "The values leave out spin–orbit coupling.", "The remaining notes are on the crystal's structure and ground state.", "In our tests on oxides of divalent Mn or Ni, the gap in r²SCAN with a U was mostly too narrow, by up to 1.8 eV.", "r²SCAN+U can choose the wrong magnetic order, or give one to a crystal that really has none."], "caution": "Some of these results are doubtful; see the notes after them.", "values": {"conductivity_W_per_m_K": 2.3, "conductivity_by_axis_W_per_m_K": {"a": 2.7, "b": 2.4, "c": 2.3}, "principal_conductivities_W_per_m_K": [1.9, 2.4, 2.7], "isotopically_pure_conductivity_W_per_m_K": 2.3, "conductivity_in_100_nm_grains_W_per_m_K": 1.9, "conductivity_by_axis_within_one_100_nm_grain_W_per_m_K": {"a": 2.2, "b": 1.9, "c": 1.8}, "frequency_below_which_heat_is_carried_in_100_nm_grains_cm-1": {"50%": 74, "90%": 335}, "percent_of_heat_by_the_lowest_three_branches_in_100_nm_grains": 63, "lattice_thermal_diffusivity_mm2_per_s": 0.78, "isochoric_heat_capacity_MJ_per_m3_K": 2.97, "heat_carriers": {"median_free_path_nm": 20, "median_speed_km_per_s": 3.7, "median_lifetime_ps": 4.1, "percent_of_heat_capacity_that_carries_half_the_heat": 0.31}, "frequency_below_which_heat_is_carried_cm-1": {"50%": 63, "90%": 276}, "percent_of_heat_by_frequency_cm-1": {"0 to 50": 28, "50 to 100": 41, "100 to 150": 13, "150 to 200": 3, "200 to 250": 2, "250 to 300": 3, "300 to 350": 1, "350 to 400": 1, "400 to 450": 1, "450 to 500": 1, "over 500": 4}, "percent_of_heat_by_branch": {"1": 14, "2": 31, "3": 27, "4": 3, "5": 3, "6": 2, "7 to 60": 20}, "modes_that_carry_the_most_heat": [{"branch": 3, "at": "q = (1/9, 0, −1/5)", "equivalent_wavevectors": 2, "frequency_cm-1": 58, "speed_km_per_s": 7.0, "lifetime_ps": 13, "percent_of_heat": 6.3}, {"branch": 3, "at": "q = (0, 1/9, 0)", "equivalent_wavevectors": 2, "frequency_cm-1": 50, "speed_km_per_s": 6.9, "lifetime_ps": 11, "percent_of_heat": 4.6}, {"branch": 2, "at": "q = (1/9, 1/9, −1/5)", "equivalent_wavevectors": 4, "frequency_cm-1": 45, "speed_km_per_s": 4.0, "lifetime_ps": 15, "percent_of_heat": 4.1}, {"branch": 2, "at": "q = (0, 0, 1/5)", "equivalent_wavevectors": 2, "frequency_cm-1": 33, "speed_km_per_s": 3.8, "lifetime_ps": 24, "percent_of_heat": 3.6}, {"branch": 1, "at": "q = (0, 1/9, 0)", "equivalent_wavevectors": 2, "frequency_cm-1": 27, "speed_km_per_s": 3.8, "lifetime_ps": 26, "percent_of_heat": 3.3}, {"branch": 3, "at": "q = (1/9, 0, 0)", "equivalent_wavevectors": 2, "frequency_cm-1": 61, "speed_km_per_s": 7.0, "lifetime_ps": 6.5, "percent_of_heat": 3.2}, {"branch": 2, "at": "q = (1/9, 1/9, 0)", "equivalent_wavevectors": 4, "frequency_cm-1": 46, "speed_km_per_s": 4.0, "lifetime_ps": 11, "percent_of_heat": 3.0}, {"branch": 3, "at": "q = (1/9, 1/9, −1/5)", "equivalent_wavevectors": 4, "frequency_cm-1": 74, "speed_km_per_s": 6.4, "lifetime_ps": 4.2, "percent_of_heat": 2.8}], "heat_capacity_weighted_anharmonic_linewidth_percent_of_frequency": 6.3, "that_linewidth_without_four_phonon_scattering_percent": 3.9, "cubic_forces_at_classical_thermal_displacements_percent_of_harmonic": 14, "four_phonon_percent_of_heat_carrying_phonons_scattering": 14, "tunnelling_percent_of_conductivity": 21}, "structure": {"cell": {"a": 5.149, "b": 5.248, "c": 9.221, "beta": 123.11}, "sites": [["Mg", "2a", 0, 0, 0], ["Ni", "4e", 0.2022, 0.0445, 0.7055], ["Te", "2d", 0.5, 0, 0.5], ["O", "4e", 0.1476, 0.1799, 0.4672], ["O", "4e", 0.2185, 0.7115, 0.3947], ["O", "4e", 0.4111, 0.1039, 0.277]], "relaxed_in": "r²SCAN+U (U = 2.4 eV on Ni)", "starting_structure": "a calculated one from the Alexandria database"}, "ground_state": {"method": "r²SCAN+U", "program": "dft", "energy_above_hull_meV_per_atom": 68, "magnetic_order": "antiferromagnetic"}, "notes_on_the_results": {"notes": ["The direction of the lowest principal value lies 10° from the normal to a and b.", "The conductivity would be 23% higher without four-phonon scattering, and unchanged in the relaxation-time approximation.", "Our own correction for the longest sound waves, which phono3py's mesh samples poorly, gives 15% of the conductivity.", "The grains' walls are taken to scatter every phonon. The conductivity in grains includes 0.50 W/(m K) of tunnelling, which was calculated again with the walls' scattering added to the modes' widths. The values by axis within one grain include tunnelling.", "Tunnelling isn't calculated again for the mean values without four-phonon scattering and with one isotope of each element, but is held at 0.50 W/(m K).", "By the fitted force constants, the lowest optical mode at Γ is 103 cm⁻¹, with 82% of its kinetic energy on Mg; and the lowest mode of the waves that double the cell, at q = (0, 0, 1/2), is 77 cm⁻¹, moving the atoms mostly along b, with 35% of its kinetic energy on Te, 34% on Ni and 25% on O. A mode can be low because its atoms are heavy, so these shares needn't show which atom is held most loosely.", "At 300 K its phonons are strongly damped. Heat then also shifts their frequencies, which is left out, and can change the value by a third or more.", "A separate calculation of its harmonic spectrum, by frozen waves, found no imaginary mode at its own wavevectors.", "The remaining notes are on the crystal's structure and ground state.", "The crystal lies 68 meV per atom above another structure of this formula, one from our own calculations in space group R3."]}, "run_times": {"this_property": ["Drawing of randomly displaced supercells: 3 s on 4 vCPUs (AMD EPYC).", "r²SCAN+U single point, 74 runs (spin-polarised): from 17 s (60 atoms, 6 k-points) to 65 s (100 atoms, 2×2×2 k-mesh) on 16 vCPUs (AMD EPYC), summing to 45 min.", "PBEsol+U single point (20 atoms, 48 k-points, spin-polarised): 19 s on 4 vCPUs (AMD EPYC).", "PBEsol+U single point (20 atoms, 200 k-points, spin-polarised): 27 s on 16 vCPUs (AMD EPYC).", "PBEsol+U relaxation (20 atoms, 48 k-points, spin-polarised, 5 steps): 16 s on 16 vCPUs (AMD EPYC).", "PBEsol+U single point with band energies, 2 runs (20 atoms, 200 k-points, spin-polarised): 26 s (bands at 19 k-points) and 44 s (bands at 102 k-points) on 16 vCPUs (AMD EPYC).", "PBEsol+U DFPT permittivity and Born charges with their ground state (20 atoms, 72 k-points, further k-points of its own for the field's response, spin-polarised): 90 s on 16 vCPUs (AMD EPYC).", "phono3py and FourPhonon, phonon Boltzmann transport with three-phonon scattering and randomly sampled four-phonon processes, after a fit of force constants to given forces (20 atoms, 405 three-phonon q-points): 8.8 min on 16 vCPUs (AMD EPYC).", "Together these used 15 vCPU-hours."]}}